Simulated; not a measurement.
{"subject": "A step of wet etching: the Si–O bond of Si(OH)F₂–OH, attacked in water by HO₂⁻, keeping its O–O bond, with 3 further water molecules", "context": "The molecule can be a dissolved product of etching. The etchant is met in the SC-1 clean. Clusters and etchants are crossed systematically, so this needn't be a workable etch, and one step's rate isn't a film's etch rate.", "cluster_smiles": "O[Si:1](F)(F)[OH:2]", "etchant_smiles": "[O-:3]O", "numbered_atoms": "1 is the centre, 2 leaves it, and 3 or an atom like it attacks. Protons on N, O, S and halogens are free to move, so the names are of the starting forms.", "total_charge": -1, "method": {"search": "A learned potential (OrbMol-v2), with a correction for the solvent that we fitted to DFT, searched at random for the complexes, intermediates and saddles, with protons passing directly or by way of the other molecules. It kept only paths on which the named etchant breaks the named bond, though a water may bind the centre too, and which leave the cluster's other bonds whole. So an attack by another of the molecules, on another bond or on a capping group may be faster. Most of that search ran on a quicker network that we taught to copy the potential, which then refined the lowest. All structures are closed shells, so no path by way of radicals, or of the solid's own electrons and holes, was searched.", "structures_and_vibrations": "B3LYP-D4 in PySCF, in a C-PCM continuum of water with SMD's radii (but at least 2 Å for metals), then converged the lowest candidates, followed each saddle downhill to both its ends by relaxations in short steps, and gave the vibrations, by differences of its forces. Its basis is def2-SVP on H to F, and def2-TZVP on heavier atoms without the main groups' f functions, with diffuse functions on N, chalcogens and halogens. Every structure, vibration and energy here is from DFT or beyond. ", "energies": "Final energies are single points by PySCF, in the def2-TZVPD basis with density fitting, in SMD's continuum of water at 25 °C, with SMD18's radii for Br and I and at least 2 Å for each metal. Elements past Kr have def2's scalar-relativistic core potentials, and there is no other relativity, no spin–orbit coupling and no counterpoise correction. The second continuum is C-PCM, with 1.2 times the van der Waals radii (1.32 Å for H, and at least 2.4 Å for metals) and no surface tensions. The values in a vacuum are on the same structures. There most ions with two or more negative charges don't bind their last electrons, which only the basis holds in. CCSD(T) is a composite estimate of its basis limit in a vacuum, with ωB97M-V's solvation energy added: Hartree–Fock in quadruple zeta, MP2's correlation extrapolated from triple and quadruple zeta (both by PySCF), and Psi4's DLPNO-CCSD(T) less its local MP2 in triple zeta, with its normal cut-offs, but for a tight one on pairs and looser ones on triples. The bases are jun-cc-pV(n+d)Z for H, B to F and Al to Cl, cc-pwCVnZ for the d block, and aug-cc-pwCVnZ less its highest diffuse shell for the heavier p block, with core potentials from Cu on. The d block's outer cores and the heavier p block's d shells are correlated, and other cores are frozen. On 14 small reactions of ours, the local approximation was 0.014 eV (0.6% of their mean size) from canonical CCSD(T) on average, and at most 0.04 eV (3%), and bound every complex a little too weakly.", "charges_and_bond_orders": "Charges, Wiberg's bond orders (both in intrinsic atomic orbitals) and frontier levels are ωB97M-V's in SMD. Atoms are numbered by their lines in that point's own structure, and angles are in degrees.", "free_energies": "A free energy adds to each method's energy the zero-point and thermal terms of a rigid rotor and harmonic oscillator, with Grimme's free-rotor entropy for soft modes, at 1 mol/L. Each state is the lowest arrangement that was found for it, with no symmetry number or entropy of conformers, so values are for one bond. Changes of conformer and of hydrogen bonds, the moves of protons away from an intermediate's centre or within the reactants' and products' complexes, and a metal's uptake of water are all taken to be fast.", "barriers_and_rates": "The barrier is the largest rise in free energy along the path, from the separate reactants, their complex, or any intermediate that is reached before that rise's top. B3LYP-D4, with estimated thermal terms, judges which minima off the path are so reached. But where such a minimum seemed deep enough to raise the barrier, and its way in lay within about 30 kJ/mol of that top, ωB97M-V at 25 °C settles it for all methods. Every method's barrier is along the path that is lowest by ωB97M-V, which needn't be its own lowest. Rates are Eyring's, with no tunnelling or recrossing. The continuum is that of pure water at 25 °C at every temperature, which is a rough stand-in for a hot or concentrated bath, and its own entropy is counted in the energy. Bringing molecules together costs a gas's entropy here, so a barrier from the separate reactants probably grows too fast with temperature, by roughly 15 kJ/mol in 100 K, and these rates give no reliable activation energy."}, "known_errors": "These calculations missed their check against measurements, in every method. On 31 measured rates of molecules in water, ωB97M-V's barriers are 13 kJ/mol (17%) off on average, which is over a hundredfold in rate. It orders 49 of 53 clearly different pairs of molecules' rates rightly, but its differences are about as far off as the measured ones are large. Against 19 etch rates of Si, Ge and their compounds, each taken as one site's barrier, it's 27 kJ/mol (30%) off, and orders only 16 of 21 clear pairs rightly, so it doesn't predict selectivities. Its 22 activation energies are 30 kJ/mol (51%) too low on average. No molecule tested an oxidation, fluoride's attack on Si, or any bond of Si or Ge but Si–O, and nothing tested HfO₂, ZrO₂, a low-k film or any III–V compound but AlN. For Si–O bonds, ωB97M-V's barriers are 13 kJ/mol (19%) too high on average for four methylsiloxanes with H₃O⁺ and OH⁻, but 30 (30%) too low against six etch rates of silica. In our own tests, three new searches in place of the one, with an earlier and less thorough way of following them up, moved 102 barriers by 4 kJ/mol (6%) on average, 13 of them by over 10, and by at most 26. Converging and vibrating the structures again in a triple-zeta basis on every atom moved 21 smaller cases' barriers by 1.2 kJ/mol (1.4%) on average, and by at most 4. The forces leave out the grid's response. Adding it, on a finer grid, moved 34 structures' free energies by 0.3 kJ/mol on average (0.4% of a typical barrier), and by at most 3.", "separate_reactants": {"about": "The zero of every level is the cluster alone at 1 mol/L, and the etchant together with its waters at 1 mol/L, each in the continuum. The etchant's waters are arranged as in a further search, for forms with fewer hydrogen bonds, whose softer vibrations lower the free energy. ", "cluster": {"centre": "Si2", "centre's_charge": 2.09, "centre's_neighbours": [{"atoms": "Si2–O3", "group": "OH, which leaves", "length_ang": 1.606, "bond_order": 0.8, "charge": -0.91, "hydrogen_bonds_accepted": 0}, {"atoms": "Si2–O1", "group": "OH", "length_ang": 1.606, "bond_order": 0.8, "charge": -0.91, "hydrogen_bonds_accepted": 0, "angle_from_the_leaving_atom": 106}, {"atoms": "Si2–F4", "group": "F", "length_ang": 1.599, "bond_order": 0.64, "charge": -0.58, "hydrogen_bonds_accepted": 0, "angle_from_the_leaving_atom": 112}, {"atoms": "Si2–F5", "group": "F", "length_ang": 1.599, "bond_order": 0.64, "charge": -0.58, "hydrogen_bonds_accepted": 0, "angle_from_the_leaving_atom": 112}], "highest_filled_eV": -12.436, "lowest_empty_eV": 0.574}, "etchant_with_its_waters": {"molecules": "HO₂⁻ + 3 H₂O", "highest_filled_eV": -8.871, "imaginary_modes_counted_as_real_per_cm": ["54i"]}}, "mechanism": "associative: the centre takes a new group, and the bond breaks afterwards", "lowest_path_found": [{"point": "the reactants' complex", "molecules": "SiHO₂F₂⁻ + H₂O₂ + 3 H₂O", "free_energy_at_25_C_kJ_per_mol": {"ωB97M-V": -19.7, "PBE0-D3(BJ)": -25.7, "r²SCAN-D4": -25.6, "LC-ωPBE-D3(BJ)": -16.7, "CCSD(T)": -17.5, "ωB97M-V in C-PCM": -29.3}, "energy_without_thermal_terms_by_ωB97M-V_kJ_per_mol": -97.9, "centre": "Si2", "centre's_charge": 1.99, "centre's_neighbours": [{"atoms": "Si2–O5", "group": "O, which leaves", "length_ang": 1.567, "bond_order": 1.0, "charge": -1.08, "hydrogen_bonds_accepted": 2}, {"atoms": "Si2–O1", "group": "OH", "length_ang": 1.625, "bond_order": 0.77, "charge": -0.96, "hydrogen_bonds_accepted": 0, "angle_from_the_leaving_atom": 118}, {"atoms": "Si2–F3", "group": "F", "length_ang": 1.625, "bond_order": 0.59, "charge": -0.6, "hydrogen_bonds_accepted": 0, "angle_from_the_leaving_atom": 112}, {"atoms": "Si2–F4", "group": "F", "length_ang": 1.622, "bond_order": 0.59, "charge": -0.6, "hydrogen_bonds_accepted": 0, "angle_from_the_leaving_atom": 113}]}, {"point": "saddle 1", "what": "Between the two ends of its descents, Si2–O6 forms.", "unstable_mode_per_cm": "86i", "that_mode_mostly_changes": ["Si2–O6"], "free_energy_at_25_C_kJ_per_mol": {"ωB97M-V": 22.1, "PBE0-D3(BJ)": 20.9, "r²SCAN-D4": 12.8, "LC-ωPBE-D3(BJ)": 28.7, "CCSD(T)": 25.1, "ωB97M-V in C-PCM": 14.1}, "energy_without_thermal_terms_by_ωB97M-V_kJ_per_mol": -55.3, "centre": "Si2", "centre's_charge": 2.02, "centre's_neighbours": [{"atoms": "Si2–O5", "group": "OH, which leaves", "length_ang": 1.611, "bond_order": 0.81, "charge": -0.94, "hydrogen_bonds_accepted": 0}, {"atoms": "Si2–O1", "group": "OH", "length_ang": 1.612, "bond_order": 0.8, "charge": -0.94, "hydrogen_bonds_accepted": 0, "angle_from_the_leaving_atom": 121}, {"atoms": "Si2–F3", "group": "F", "length_ang": 1.617, "bond_order": 0.6, "charge": -0.6, "hydrogen_bonds_accepted": 0, "angle_from_the_leaving_atom": 103}, {"atoms": "Si2–F4", "group": "F", "length_ang": 1.608, "bond_order": 0.62, "charge": -0.59, "hydrogen_bonds_accepted": 0, "angle_from_the_leaving_atom": 114}, {"atoms": "Si2–O6", "group": "O(O)", "length_ang": 2.782, "bond_order": 0.1, "charge": -0.57, "hydrogen_bonds_accepted": 2, "angle_from_the_leaving_atom": 74}]}, {"point": "intermediate 1", "what": "an adduct", "molecules": "SiH₃O₄F₂⁻ + 3 H₂O", "free_energy_at_25_C_kJ_per_mol": {"ωB97M-V": -24.7, "PBE0-D3(BJ)": -19.9, "r²SCAN-D4": -25.2, "LC-ωPBE-D3(BJ)": -19.0, "CCSD(T)": -22.0, "ωB97M-V in C-PCM": -33.2}, "energy_without_thermal_terms_by_ωB97M-V_kJ_per_mol": -108.0, "centre": "Si2", "centre's_charge": 1.95, "centre's_neighbours": [{"atoms": "Si2–O5", "group": "OH, which leaves", "length_ang": 1.672, "bond_order": 0.7, "charge": -0.93, "hydrogen_bonds_accepted": 0}, {"atoms": "Si2–O1", "group": "OH", "length_ang": 1.66, "bond_order": 0.73, "charge": -0.94, "hydrogen_bonds_accepted": 0, "angle_from_the_leaving_atom": 121}, {"atoms": "Si2–F3", "group": "F", "length_ang": 1.654, "bond_order": 0.56, "charge": -0.61, "hydrogen_bonds_accepted": 0, "angle_from_the_leaving_atom": 122}, {"atoms": "Si2–F4", "group": "F", "length_ang": 1.695, "bond_order": 0.51, "charge": -0.66, "hydrogen_bonds_accepted": 0, "angle_from_the_leaving_atom": 90}, {"atoms": "Si2–O6", "group": "O(O)", "length_ang": 1.823, "bond_order": 0.49, "charge": -0.55, "hydrogen_bonds_accepted": 1, "angle_from_the_leaving_atom": 92}]}, {"point": "saddle 2", "what": "Between the two ends of its descents, Si2–O5 breaks and H15 moves from O7 to O5.", "unstable_mode_per_cm": "112i", "that_mode_mostly_changes": ["Si2–O5"], "free_energy_at_25_C_kJ_per_mol": {"ωB97M-V": 50.3, "PBE0-D3(BJ)": 50.8, "r²SCAN-D4": 43.3, "LC-ωPBE-D3(BJ)": 57.8, "CCSD(T)": 56.5, "ωB97M-V in C-PCM": 42.6}, "energy_without_thermal_terms_by_ωB97M-V_kJ_per_mol": -26.1, "centre": "Si2", "centre's_charge": 2.0, "centre's_neighbours": [{"atoms": "Si2–O5", "group": "OH₂, which leaves", "length_ang": 2.486, "bond_order": 0.15, "charge": -0.8, "hydrogen_bonds_accepted": 0}, {"atoms": "Si2–O1", "group": "OH", "length_ang": 1.612, "bond_order": 0.81, "charge": -0.93, "hydrogen_bonds_accepted": 0, "angle_from_the_leaving_atom": 84}, {"atoms": "Si2–F3", "group": "F", "length_ang": 1.626, "bond_order": 0.59, "charge": -0.61, "hydrogen_bonds_accepted": 0, "angle_from_the_leaving_atom": 174}, {"atoms": "Si2–F4", "group": "F", "length_ang": 1.609, "bond_order": 0.62, "charge": -0.59, "hydrogen_bonds_accepted": 0, "angle_from_the_leaving_atom": 77}, {"atoms": "Si2–O6", "group": "O(O)", "length_ang": 1.646, "bond_order": 0.76, "charge": -0.61, "hydrogen_bonds_accepted": 0, "angle_from_the_leaving_atom": 83}]}, {"point": "the products' complex", "molecules": "SiHO₃F₂⁻ + 4 H₂O", "free_energy_at_25_C_kJ_per_mol": {"ωB97M-V": 3.7, "PBE0-D3(BJ)": 0.3, "r²SCAN-D4": -2.3, "LC-ωPBE-D3(BJ)": 9.6, "CCSD(T)": 5.6, "ωB97M-V in C-PCM": -7.1}, "energy_without_thermal_terms_by_ωB97M-V_kJ_per_mol": -74.5, "centre": "Si2", "centre's_charge": 1.99, "centre's_neighbours": [{"atoms": "Si2–O5", "group": "OH₂, which leaves", "length_ang": 3.613, "bond_order": 0, "charge": -0.81, "hydrogen_bonds_accepted": 1}, {"atoms": "Si2–O1", "group": "O", "length_ang": 1.557, "bond_order": 1.05, "charge": -1.09, "hydrogen_bonds_accepted": 2}, {"atoms": "Si2–F3", "group": "F", "length_ang": 1.614, "bond_order": 0.6, "charge": -0.59, "hydrogen_bonds_accepted": 0}, {"atoms": "Si2–F4", "group": "F", "length_ang": 1.615, "bond_order": 0.61, "charge": -0.59, "hydrogen_bonds_accepted": 0}, {"atoms": "Si2–O6", "group": "O(O)", "length_ang": 1.673, "bond_order": 0.65, "charge": -0.59, "hydrogen_bonds_accepted": 0}]}], "barrier": {"at_25_C_kJ_per_mol": {"ωB97M-V": 91.2, "PBE0-D3(BJ)": 87.4, "r²SCAN-D4": 82.5, "LC-ωPBE-D3(BJ)": 94.9, "CCSD(T)": 94.2, "ωB97M-V in C-PCM": 90.3}, "range_over_the_methods_kJ_per_mol": 12.4, "that_range_as_percent_of_ωB97M-V's_barrier": 14, "by_ωB97M-V_it_runs": "from intermediate 2, a side well that is reached more easily than that top, to saddle 2", "its_parts_by_ωB97M-V_kJ_per_mol": {"energy_in_a_vacuum": 102.1, "the_continuum": -1.5, "zero_point_energy": -10.1, "thermal_enthalpy": 0.5, "minus_T_times_entropy": 0.2}, "the_same_rise_by_the_structures'_B3LYP-D4_kJ_per_mol": 76.6}, "rates": [{"celsius": 25, "barrier_by_ωB97M-V_kJ_per_mol": 91.2, "log10_of_the_rate_per_second_with_1_mol_per_L_of_etchant": {"ωB97M-V": -3.2, "PBE0-D3(BJ)": -2.5, "r²SCAN-D4": -1.7, "LC-ωPBE-D3(BJ)": -3.8, "CCSD(T)": -3.7, "ωB97M-V in C-PCM": -3.0}, "log10_of_the_dilute_rate_constant_from_the_separate_reactants_by_ωB97M-V_L_per_mol_s": 4.0}, {"celsius": 80, "barrier_by_ωB97M-V_kJ_per_mol": 91.6, "log10_of_the_rate_per_second_with_1_mol_per_L_of_etchant": {"ωB97M-V": -0.7, "PBE0-D3(BJ)": -0.1, "r²SCAN-D4": 0.6, "LC-ωPBE-D3(BJ)": -1.2, "CCSD(T)": -1.1, "ωB97M-V in C-PCM": -0.5}}], "other_minima": [{"point": "intermediate 2", "what": "an adduct", "molecules": "SiH₃O₃F₂⁻ + H₂O₂ + 2 H₂O", "free_energy_at_25_C_kJ_per_mol": {"ωB97M-V": -41.0, "PBE0-D3(BJ)": -36.5, "r²SCAN-D4": -39.2, "LC-ωPBE-D3(BJ)": -37.0, "CCSD(T)": -37.7, "ωB97M-V in C-PCM": -47.7}, "energy_without_thermal_terms_by_ωB97M-V_kJ_per_mol": -126.6, "centre": "Si2", "centre's_charge": 1.96, "centre's_neighbours": [{"atoms": "Si2–O5", "group": "OH, which leaves", "length_ang": 1.683, "bond_order": 0.67, "charge": -0.89, "hydrogen_bonds_accepted": 1}, {"atoms": "Si2–O1", "group": "OH", "length_ang": 1.672, "bond_order": 0.71, "charge": -0.93, "hydrogen_bonds_accepted": 0, "angle_from_the_leaving_atom": 120}, {"atoms": "Si2–F3", "group": "F", "length_ang": 1.735, "bond_order": 0.48, "charge": -0.67, "hydrogen_bonds_accepted": 0, "angle_from_the_leaving_atom": 91}, {"atoms": "Si2–F4", "group": "F", "length_ang": 1.708, "bond_order": 0.47, "charge": -0.63, "hydrogen_bonds_accepted": 1, "angle_from_the_leaving_atom": 89}, {"atoms": "Si2–O10", "group": "OH", "length_ang": 1.685, "bond_order": 0.67, "charge": -0.88, "hydrogen_bonds_accepted": 1, "angle_from_the_leaving_atom": 119}]}], "ways_into_side_wells": [{"from": "the reactants' complex", "to": "intermediate 2", "point": "saddle 3", "what": "Between the two ends of its descents, Si2–O10 forms, H15 moves from O10 to O7 and H19 moves from O7 to O5.", "unstable_mode_per_cm": "161i", "that_mode_mostly_changes": ["Si2–O10"], "free_energy_at_25_C_kJ_per_mol": {"ωB97M-V": 25.4, "PBE0-D3(BJ)": 25.2, "r²SCAN-D4": 19.4, "LC-ωPBE-D3(BJ)": 30.2, "CCSD(T)": 31.5, "ωB97M-V in C-PCM": 18.5}, "energy_without_thermal_terms_by_ωB97M-V_kJ_per_mol": -51.3, "centre": "Si2", "centre's_charge": 1.99, "centre's_neighbours": [{"atoms": "Si2–O5", "group": "OH, which leaves", "length_ang": 1.618, "bond_order": 0.81, "charge": -0.96, "hydrogen_bonds_accepted": 0}, {"atoms": "Si2–O1", "group": "OH", "length_ang": 1.642, "bond_order": 0.74, "charge": -0.92, "hydrogen_bonds_accepted": 0, "angle_from_the_leaving_atom": 123}, {"atoms": "Si2–F3", "group": "F", "length_ang": 1.622, "bond_order": 0.6, "charge": -0.6, "hydrogen_bonds_accepted": 0, "angle_from_the_leaving_atom": 117}, {"atoms": "Si2–F4", "group": "F", "length_ang": 1.645, "bond_order": 0.56, "charge": -0.62, "hydrogen_bonds_accepted": 0, "angle_from_the_leaving_atom": 98}, {"atoms": "Si2–O10", "group": "OH₂", "length_ang": 2.245, "bond_order": 0.24, "charge": -0.77, "hydrogen_bonds_accepted": 0, "angle_from_the_leaving_atom": 86}], "other_changing_bonds": [{"atoms": "O5–H19", "length_ang": 1.023, "bond_order": 0.65}, {"atoms": "O7–H19", "length_ang": 1.547, "bond_order": 0.18}]}], "net_reaction": {"about": "That bond's reaction with the neutral reagent, between separate molecules in the continuum with no explicit water, each at 1 mol/L but for water, which is pure. Against eight measured equilibria, ωB97M-V's net reactions are 28 kJ/mol (109%) too favourable for the four in which HF replaces a borate's OH, and 6 (47%) off on average for the rest.", "smiles": "OO + O[Si](O)(F)F >> O + OO[Si](O)(F)F", "free_energy_at_25_C_kJ_per_mol": {"ωB97M-V": 35.2, "PBE0-D3(BJ)": 36.5, "r²SCAN-D4": 32.7, "LC-ωPBE-D3(BJ)": 38.4, "CCSD(T)": 33.7, "ωB97M-V in C-PCM": 34.5}, "energy_without_thermal_terms_by_ωB97M-V_kJ_per_mol": 23.4}, "other_saddles_or_held_points": {"about": "These are the structures' own B3LYP-D4 energies, with no thermal terms, above the reactants' complex. None is on the paths above.", "list": [{"between": ["the products' complex", "an adduct"], "is_a_saddle": true, "energy_kJ_per_mol": 69.7, "changing_bonds_ang": ["Si–O 2.48"]}, {"between": ["intermediate 1", "an adduct"], "is_a_saddle": true, "energy_kJ_per_mol": 78.9, "changing_bonds_ang": ["O–H 1.08", "O–H 1.21", "O–H 1.39", "O–H 1.21"]}, {"between": ["the products' complex", "an adduct"], "is_a_saddle": true, "energy_kJ_per_mol": 84.5, "changing_bonds_ang": ["Si–O 2.20"]}, {"between": ["the products' complex", "an adduct"], "is_a_saddle": true, "energy_kJ_per_mol": 88.2, "changing_bonds_ang": ["Si–O 2.47", "Si–O 2.74"]}, {"between": ["intermediate 1", "an adduct"], "is_a_saddle": true, "energy_kJ_per_mol": 90.9, "changing_bonds_ang": ["O–H 1.29", "O–H 1.51", "O–H 1.14", "O–H 1.05", "O–H 1.49", "O–H 1.04"]}, {"between": ["intermediate 1", "an adduct"], "is_a_saddle": true, "energy_kJ_per_mol": 92.7, "changing_bonds_ang": ["O–H 1.47", "O–H 1.59", "O–H 1.29", "O–H 1.05", "O–H 1.15"]}]}, "starts_in_the_search": 8554, "series": ["Si–OH, with OH or F on the centre, in which what changes is the number of F groups on the centre", "Si(OH)F₂–OH with each etchant"], "structures_ang": {"the separate cluster": ["O 0.055 1.149 -0.983", "Si -0.096 0.006 0.135", "O 0.892 -1.186 -0.295", "F 0.244 0.556 1.598", "F -1.608 -0.497 0.266", "H -0.466 1.967 -0.954", "H 0.980 -1.995 0.233"], "the reactants' complex": ["O 2.346 -1.562 -0.393", "Si 1.468 -0.974 -1.627", "F 2.386 0.146 -2.366", "F 1.480 -2.154 -2.739", "O 0.030 -0.431 -1.317", "O -1.609 -1.218 0.510", "O -1.175 -0.508 1.689", "O -1.893 1.992 1.116", "O 1.501 -0.895 2.043", "O -0.561 2.132 -1.230", "H 2.052 -1.330 0.534", "H -0.931 -0.937 -0.199", "H -1.474 0.435 1.515", "H -1.094 2.341 -2.012", "H -2.845 2.062 0.951", "H 0.526 -0.743 1.944", "H -1.464 2.110 0.225", "H -0.323 1.160 -1.322", "H 1.579 -1.623 2.678"], "saddle 1": ["O -0.422 -1.247 -1.910", "Si -1.675 -0.367 -1.406", "F -2.692 -0.462 -2.659", "F -2.530 -1.120 -0.270", "O -1.533 1.221 -1.174", "O -0.135 -0.049 0.888", "O 0.092 1.399 0.827", "O 1.744 -1.203 -0.354", "O 2.672 1.383 -0.169", "O -1.881 -0.315 2.834", "H 0.420 -1.310 -1.382", "H -0.913 1.486 -0.430", "H 1.022 1.479 0.489", "H 1.050 -0.779 0.280", "H 2.069 -2.008 0.076", "H 2.730 1.806 -1.039", "H 2.580 0.421 -0.357", "H -1.197 -0.210 2.102", "H -1.401 -0.126 3.653"], "intermediate 1": ["O -2.090 -0.084 0.066", "Si -1.668 1.513 0.238", "F -1.072 1.996 1.703", "F -3.226 1.904 0.776", "O -1.848 2.585 -1.033", "O 0.098 1.251 -0.133", "O 0.348 0.904 -1.519", "O 2.001 0.146 1.405", "O -0.111 -1.718 -1.042", "O 1.835 -2.462 0.677", "H -1.397 -0.698 -0.253", "H -1.087 2.591 -1.631", "H 0.259 -0.084 -1.505", "H 1.751 0.311 2.327", "H 1.279 0.564 0.862", "H 0.607 -2.098 -0.470", "H -0.318 -2.385 -1.714", "H 2.672 -2.708 0.254", "H 1.967 -1.530 0.994"], "saddle 2": ["O 0.400 -0.285 2.172", "Si -0.413 -1.272 1.191", "F -1.583 -1.811 2.183", "F 0.295 -2.686 0.895", "O 1.361 -0.682 -0.447", "O -1.417 -0.712 0.013", "O -0.951 -0.023 -1.188", "O -0.547 2.455 -0.354", "O -1.232 -2.001 -2.964", "O 1.653 1.784 1.059", "H 1.840 0.107 -0.142", "H 1.994 2.485 1.634", "H -0.601 -2.673 -2.667", "H -0.764 1.529 -0.684", "H 0.585 -0.319 -0.982", "H 0.869 2.168 0.578", "H 0.935 0.475 1.811", "H -1.128 -1.252 -2.311", "H -1.297 2.713 0.202"], "the products' complex": ["O -1.495 -0.612 0.592", "Si -0.842 -1.695 1.501", "F -1.623 -3.106 1.539", "F -0.772 -1.266 3.057", "O -0.963 -0.857 -2.011", "O 0.687 -2.242 1.100", "O 1.590 -1.100 1.160", "O 1.400 2.356 -0.717", "O 1.662 -0.309 -1.346", "O -0.893 1.973 0.698", "H -1.117 0.998 0.696", "H -1.238 -0.747 -1.057", "H -1.377 -0.120 -2.484", "H 1.645 -0.823 0.186", "H 1.176 2.937 -1.460", "H 0.758 -0.525 -1.683", "H 1.631 0.669 -1.202", "H 0.558 2.261 -0.199", "H -0.786 2.207 1.632"], "intermediate 2": ["O 2.695 1.409 0.502", "Si 1.051 1.103 0.537", "F 0.778 2.459 1.582", "F 1.304 -0.230 -0.501", "O 0.405 0.060 1.689", "O -2.185 -0.146 -2.093", "O -1.165 0.654 -2.731", "O -1.047 -2.250 1.456", "O -0.550 -2.107 -1.258", "O 0.039 1.779 -0.627", "H 2.951 2.178 1.031", "H -0.560 -2.953 1.912", "H -0.495 -1.437 1.573", "H 0.125 0.514 2.498", "H 0.198 -1.490 -1.123", "H -0.712 1.091 -1.957", "H -0.817 -2.313 -0.330", "H -1.665 -0.947 -1.795", "H -0.350 2.627 -0.367"], "saddle 3": ["O 2.747 -0.625 -1.518", "Si 2.295 0.482 -0.393", "F 1.663 1.856 -0.976", "F 3.804 1.085 -0.138", "O 1.936 0.097 1.137", "O -0.418 -2.231 1.850", "O -0.429 -0.804 1.552", "O -1.819 1.488 -1.297", "O -2.771 0.276 0.979", "O 0.246 -0.281 -0.907", "H 2.009 -1.132 -1.889", "H -1.612 2.409 -1.077", "H -1.929 -0.209 1.244", "H -0.386 0.427 -1.185", "H -0.135 -0.597 -0.029", "H -2.236 1.115 -0.478", "H -3.412 -0.419 0.765", "H -0.576 -2.643 0.983", "H 1.022 -0.294 1.377"]}, "run_times": ["search by a learned potential (OrbMol-v2) plus a model of solvation, 3 runs (12 to 19 atoms): 128 to 942 s each on 16 vCPUs (AMD EPYC).", "convergence of saddles, with the descents to their ends, by B3LYP-D4 in C-PCM water, in PySCF, 9 runs (19 atoms): 267 to 511 s each on 8 vCPUs (AMD EPYC, Intel Xeon).", "relaxation of the lowest candidates by B3LYP-D4 in C-PCM water, in PySCF, 4 runs (19 atoms): 234 to 777 s each on 8 vCPUs (AMD EPYC, Intel Xeon).", "vibrations by B3LYP-D4 in C-PCM water, in PySCF, 7 runs (19 atoms): 224 to 630 s each on 16 vCPUs (AMD EPYC, Intel Xeon).", "def2-TZVPD single points in PySCF, in four functionals in SMD water, and in ωB97M-V also in C-PCM and a vacuum, 18 runs (3 to 19 atoms): 18 to 585 s each on 4 vCPUs (AMD EPYC, Intel Xeon).", "search by a learned potential (OrbMol-v2) plus a model of solvation, 4 runs (3 to 8 atoms): 10 to 118 s each on 4 vCPUs (AMD EPYC, Intel Xeon).", "relaxation of the lowest candidates by B3LYP-D4 in C-PCM water, in PySCF, 6 runs (3 to 12 atoms): 17 to 139 s each on 4 vCPUs (AMD EPYC, Intel Xeon).", "vibrations by B3LYP-D4 in C-PCM water, in PySCF, 6 runs (3 to 12 atoms): 7 to 170 s each on 4 vCPUs (AMD EPYC, Intel Xeon).", "search by a learned potential (OrbMol-v2) plus a model of solvation, with no result as it stopped with an error: 42 s on 16 vCPUs (Intel Xeon)."]}